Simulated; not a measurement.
{"property": "capture of carriers at a defect's level", "host": "bixbyite In₂O₃", "formula": "In2O3", "space_group": "Ia-3", "defect": "an interstitial H next to an interstitial O", "symbol": "H_i–O_i", "level": "(+2/+1)", "method": "Every value is calculated by DFT, and not measured, in our plane-wave PAW DFT code. Each is under its method's name: the screened hybrid HSE06; DD-r²SCAN, which is r²SCAN with a share of 1/ε∞ = 0.232 of unscreened exact exchange; the middle-range hybrid HISS; or plain r²SCAN, whose gap is too narrow. The cell has 160 sites, on r²SCAN's lattice, with one mean-value k-point and smooth cutoffs centred on 510 eV (HSE06 and HISS) and 540 eV (DD-r²SCAN and r²SCAN). Each charge's start came from a search of many sites, shapes and spins in r²SCAN and HSE06, on an earlier build. HSE06 relaxed those starts. To find two states that a downhill path joins, one charge's structure is then given the other charge and relaxed. Each method relaxed both states at those spins, and followed each along the line through the minima, with closed shells kept unpolarised. Lower electronic states were searched for at both minima's structures, and not at the other points. The points take a looser SCF tolerance than the default, which moved a test's energy by under 0.2 meV. Where the carrier leaves its orbital on the defect, the difference of the two curves is extended as a straight line. Levels have Kumagai and Oba's correction (Phys. Rev. B 89, 195205), and count from that method's own band edges. The ions beyond the cell are added, as a second vibration that a point charge displaces, to the relaxation energies, Huang–Rhys factors, light, barriers and cross-sections. Cross-sections follow Alkauskas, Yan and Van de Walle (Phys. Rev. B 90, 075202), on each method's anharmonic curves. All take HSE06's electron–phonon coupling with the bands within 26 meV of the edge, uncorrected for the cell's charge, and a point charge's Sommerfeld factor at HSE06's harmonic mean mass. That analysis is by our own code. There is no spin–orbit coupling, dispersion term, vibrational entropy or narrowing of the gap by vibrations.", "lab_check": {"result": "This kind missed most of the marks that were set before it was compared with measurements. Only its levels passed. The figures are HSE06's, mostly for Si, Ge and GaN, and no gate oxide or silicon nitride was checked.", "levels": "Passed in HSE06 and DD-r²SCAN, and missed in the other two. 55 of 57 were found, and missed by 0.13 eV on average (10% of the gap), and by up to 0.67. DD-r²SCAN's missed by 0.13, HISS's by 0.18 and r²SCAN's by 0.28. Differences within a host missed by 0.14 eV, which is 90% of their mean size, though those over 0.2 eV had the right sign in 93% of pairs. The only three in oxides (Ga₂O₃ and ZnO) were all about 0.4 eV too shallow (34 to 71% of their depth). HSE06's gaps of GaN and AlN are 8% too narrow, and the other hybrids' 5 to 16% too wide. Oxides' gaps may be further off.", "relaxation_energies": "Missed. 20 were too large by 0.17 eV on average (53% of the measured mean), as an offset and not a factor, and the other hybrids' were larger still. In GaN about 0.07 eV of that comes from how the measured ones are defined. Changes within a host were good to 28%, and those over 0.1 eV had the right sign in 96% of pairs. Ten phonon energies were 37% too low, largely as they leave out the ions beyond the cell.", "light": "Missed. All 16 energies were too low, by 0.45 eV on average (17%; DD-r²SCAN's missed by 12% and HISS's by 11%) and by up to 1.3 in ZnO, though changes over 0.2 eV within a host all had the right sign. Ten widths in GaN were within 11% on average, but their order was unreliable.", "cross_sections": "Missed badly. 30 of 44 got a value. The 16 that release under three times their relaxation energy were off by a median factor of 10, and by up to 10⁵. The other 14 were off by a median factor of about 6,000, and by up to 10¹⁰ or more, nearly all too low, as were all 7 at attractive centres.", "barriers": "Missed. The cross-sections' own had a value for only 11, which missed by 0.02 eV on average, or as much as their size. Of the 16 classical barriers on the curves, 8 were under 0.1 eV, and the rest were 0.12 to 2.3 eV. So a high barrier or a small cross-section here doesn't show that the real capture is slow."}, "known_error": "A random sample, of 69 levels of 25 defects, was repeated in HSE06 in a cell about twice as large, at one k-point. In gaps over 2 eV the levels moved by 0.3% of the gap on average, the relaxation energies by 1.5% of their mean and the barriers by 5% of theirs. In narrower gaps those were 1.3%, 7% and 27%, the last mostly in a few cases. Cross-sections typically moved under twofold, but at worst by over 10⁵ (in Ge). By the later, fuller set of those repeats, about one in nine distances between the minima, and one in seven Huang–Rhys factors, moved by 10% or more. Searching 26 crossings in all coordinates changed their barriers by about 20% of their mean, and lowered 5 by over 0.1 eV. In a small cell, VASP's HSE06 repeated 172 sums of the two relaxation energies to 0.3% of their mean in the wider gaps, and to 0.5% in the narrower. In one more it ended in another electronic state, and was 55% higher. A barrier that rests on an extended curve is rough. Searching 61 defects again, with three times the random moves, found a lower state at 7 of their 183 stable charges (4%).", "definitions": "Q is the mass-weighted distance along the straight line from the higher charge's minimum (x = 0) to the lower's (x = 1). A charge's relaxation energy is its energy at the other's structure above its own minimum. Its phonon energy is from the cell's curvature along Q about that minimum, and its Huang–Rhys factor counts the phonons in its relaxation. A barrier on the curves is the least classical energy at which the two states meet, with the carrier at its band's edge. Tunnelling or a crossing off the line can make a real activation energy far lower, and a repulsive centre's field adds to it. Marcus's is (released − λ)²/4λ, for the mean relaxation energy λ, where the two are within twofold. A capture is inverted if it releases more than the final charge's relaxation energy. Light's energies are vertical ones, between the level and that band's edge. They're given where they lie in the gap and both charges keep the carrier on the defect, and don't show that it glows. A width is at half height, for a Gaussian. It takes one vibration along the line for all those in the cell, and so is narrower than they would give wherever soft and stiff ones both take part. A cross-section is for direct capture by many phonons alone, into one final structure, and is the coefficient over √(3kT/m), with the density-of-states mass. It leaves out capture through excited or hydrogen-like states, other vibrations, Auger capture and light, so a real one can be far larger. The carrier is taken to be in its band, though many oxides trap holes by themselves. A host's atom between the sites, with an empty site beside it, has sometimes just swung aside by about 1 Å, with its bonds whole. A small v is a vacancy.", "notes_with_values_in_HSE06_unless_they_name_another_method": ["In this host HSE06 traps a hole with no defect, about 0.12 eV from its band's edge. So a defect binds one only by as much as its level is deeper than that.", "Some of these results are doubtful; see the notes after them."], "band_gap_eV": {"HSE06": 2.6, "DD-r²SCAN": 3.52, "HISS": 3.55, "r²SCAN": 1.67}, "level_above_valence_band_eV": {"HSE06": 0.24, "DD-r²SCAN": 0.69, "HISS": 0.66, "r²SCAN": -0.39}, "distance_between_the_minima_u½Å": {"HSE06": 3.13, "DD-r²SCAN": 3.09, "HISS": 3.12, "r²SCAN": 2.69}, "longest_move_of_an_atom_Å": {"HSE06": 0.47, "DD-r²SCAN": 0.46, "HISS": 0.44, "r²SCAN": 0.42}, "part_of_each_relaxation_energy_from_ions_beyond_the_cell_eV": 0.22, "states": [{"charge": 2, "net_spin_μB": 1, "structure_in_HSE06": "One H lies between the sites, with 1 O at 0.96 Å. One O lies 0.92 Å from a 4-fold site of O, with 1 O at 1.32 Å and 2 In at 2.18 to 2.35 Å. Those two atoms are 1.96 Å apart. Of the host's other atoms, these have drawn apart: In–O from 2.21 to 3.04 Å.", "relaxation_is_a_rough_one_from_an_extended_curve_in": "HSE06, DD-r²SCAN, HISS and r²SCAN", "relaxation_energy_eV": {"HSE06": 1.24, "DD-r²SCAN": 1.24, "HISS": 1.45, "r²SCAN": 0.72}, "phonon_energy_meV": {"HSE06": 31, "DD-r²SCAN": 34, "HISS": 34, "r²SCAN": 22}, "Huang_Rhys_factor": {"HSE06": 36.0, "DD-r²SCAN": 33.0, "HISS": 39.0, "r²SCAN": 26.0}}, {"charge": 1, "net_spin_μB": 0, "structure_in_HSE06": "One H lies between the sites, with 1 O at 1.01 Å. One O lies 0.99 Å from a 4-fold site of O, with 1 O at 1.45 Å, 1 H at 1.48 Å and 2 In at 2.12 to 2.25 Å. Those two atoms are 1.48 Å apart. Of the host's other atoms, these have drawn apart: In–O from 2.21 to 3.01 Å.", "relaxation_energy_eV": {"HSE06": 1.61, "DD-r²SCAN": 1.66, "HISS": 1.76, "r²SCAN": 1.09}, "phonon_energy_meV": {"HSE06": 41, "DD-r²SCAN": 42, "HISS": 43, "r²SCAN": 37}, "Huang_Rhys_factor": {"HSE06": 37.0, "DD-r²SCAN": 37.0, "HISS": 39.0, "r²SCAN": 27.0}}], "electron_capture": {"reaction": "H_i–O_i(+2) + e⁻ → H_i–O_i(+1)", "centre": "attractive", "energy_released_eV": {"HSE06": 2.36, "DD-r²SCAN": 2.83, "HISS": 2.88, "r²SCAN": 2.06}, "Marcus's_barrier_eV": {"HSE06": 0.15, "DD-r²SCAN": 0.33, "HISS": 0.26, "r²SCAN": 0.36}, "emitted_light_eV": {"HSE06": 0.76, "DD-r²SCAN": 1.17, "HISS": 1.13, "r²SCAN": 0.96}, "its_width_at_0_K_eV": {"HSE06": 0.54, "DD-r²SCAN": 0.55, "HISS": 0.56, "r²SCAN": 0.5}, "doubts_on_the_cross_section": "An attractive centre often captures much faster through its hydrogen-like states.", "direct_multiphonon_cross_section_at_300_K_cm²": {"HSE06": 2.1e-17, "DD-r²SCAN": 4.1e-19, "HISS": 8.6e-19, "r²SCAN": 3.1e-18}, "its_range_among_the_hybrids_in_decades": 1.7, "in_HSE06": {"coupling_eV_per_u½Å": 0.0089, "coupling_taken_at": "H_i–O_i(+2)", "Sommerfeld_factor_at_300_K": 14.0, "coefficient_at_300_K_cm³_per_s": 5.3e-10, "cross_section_cm²": {"150 K": 1.4e-17, "450 K": 3.2e-17}, "its_activation_energy_near_300_K_eV": 0.03}}, "hole_capture": {"reaction": "H_i–O_i(+1) + h⁺ → H_i–O_i(+2)", "centre": "repulsive", "energy_released_eV": {"HSE06": 0.24, "DD-r²SCAN": 0.69, "HISS": 0.66, "r²SCAN": -0.39}, "barrier_rests_on_an_extended_curve_in": "HSE06, DD-r²SCAN and r²SCAN", "barrier_on_the_curves_eV": {"DD-r²SCAN": 0.09}, "Marcus's_barrier_eV": {"HSE06": 0.25, "DD-r²SCAN": 0.1, "HISS": 0.14, "r²SCAN": 0.46}, "absorbed_light_that_frees_the_carrier_eV": {"HSE06": 1.85, "DD-r²SCAN": 2.35, "HISS": 2.42, "r²SCAN": 0.71}, "doubts_on_the_cross_section": "A point charge overstates the repulsion of so heavy or weakly screened a carrier.", "direct_multiphonon_cross_section_at_300_K_cm²": {"HSE06": 1.2e-24, "DD-r²SCAN": 6.4e-22, "HISS": 8.5e-23, "r²SCAN": "under 1e-24"}, "its_range_among_the_hybrids_in_decades": 2.7, "in_HSE06": {"coupling_eV_per_u½Å": 0.0092, "coupling_taken_at": "H_i–O_i(+2)", "Sommerfeld_factor_at_300_K": 3.1e-06, "coefficient_at_300_K_cm³_per_s": 6.4e-18, "cross_section_cm²": {"150 K": "under 1e-24", "450 K": 8.8e-23}}}, "agreement_between_methods": {"the_level_lies": {"in the gap's lower half": "HSE06, DD-r²SCAN and HISS", "outside the gap": "r²SCAN"}, "the_lower_barrier_on_the_curves_is": {"the electron's": "HSE06 and r²SCAN", "the hole's": "DD-r²SCAN and HISS"}, "the_electron's_capture_is": {"inverted": "HSE06, DD-r²SCAN, HISS and r²SCAN"}, "the_hole's_capture_is": {"not inverted": "HSE06, DD-r²SCAN, HISS and r²SCAN"}, "range_of_λ_among_the_hybrids_as_percent_of_its_mean": 12}, "atoms_in_HSE06": {"orbital_that_takes_the_carrier": "By Löwdin's projections at x = 0.5 and one k-point, which can make like atoms differ, it has 43% on O1 (mostly p) and 32% on O3 (mostly p), and 3% on the half of the atoms that is furthest from the defect.", "bonds_and_near_distances_that_change_most_Å_from_+2_to_+1": ["O1–H1 1.957 → 1.477", "In5–O3 2.447 → 2.237", "In6–O2 2.596 → 2.417", "O1–O3 1.318 → 1.449", "O1–In2 2.348 → 2.246", "O2–In3 2.331 → 2.230"], "columns": "atom | place at x = 0, in Å from the defect's middle | move to x = 1, in Å | moments at x = 0 and 1, in μB | Bader charges likewise", "nearest_atoms": ["H1 | -0.86 -0.31 0.35 | 0.27 -0.22 -0.32 | 0.01 0.00 | 0.58 0.63", "O1 | 0.86 0.31 -0.35 | -0.19 -0.14 0.08 | 0.51 0.00 | -0.37 -0.72", "O2 | -1.38 -0.88 -0.23 | -0.08 -0.11 0.01 | 0.01 0.00 | -1.28 -1.35", "O3 | 0.04 1.34 -0.43 | 0.01 0.11 -0.09 | 0.36 0.00 | -0.47 -0.73", "In1 | 2.27 0.23 1.32 | -0.08 0.01 -0.10 | 0.00 0.00 | 1.97 1.99", "In2 | -0.57 -0.05 -2.17 | 0.04 0.05 0.02 | 0.01 0.00 | 1.99 2.00", "In3 | -3.16 -0.29 1.15 | 0.07 0.00 -0.02 | 0.00 0.00 | 1.97 1.98", "In4 | -0.51 -2.63 1.14 | -0.01 -0.01 0.03 | 0.00 0.00 | 1.97 1.97", "O4 | -1.89 1.22 2.02 | -0.03 0.00 0.04 | 0.01 0.00 | -1.31 -1.31", "O5 | 3.13 1.58 -0.32 | 0.01 0.00 -0.01 | 0.03 0.00 | -1.29 -1.31", "O6 | 0.90 -1.22 2.07 | 0.02 -0.04 0.04 | 0.01 0.00 | -1.31 -1.31", "O7 | -1.87 -1.55 2.43 | 0.01 -0.01 0.04 | 0.00 0.00 | -1.31 -1.31", "In5 | 1.77 2.66 -1.54 | -0.07 -0.05 0.04 | 0.01 0.00 | 1.97 1.98", "O8 | 0.93 1.22 -3.02 | 0.00 -0.01 -0.08 | 0.00 0.00 | -1.30 -1.31", "In6 | -2.80 -2.62 -1.52 | 0.05 0.04 0.02 | 0.00 0.00 | 1.98 1.98"]}, "curves_in_HSE06": {"columns": "x | Q in u½Å | the cell's energy in eV above its own minimum, of H_i–O_i(+2) | of H_i–O_i(+1). Brackets mark a point that the curve leaves out, as one charge's electrons are changing their state there or before it, and a dash one that wasn't obtained.", "points": ["-1.31 | -4.11 | 2.571 | (5.814)", "-0.98 | -3.05 | 1.399 | (4.421)", "-0.67 | -2.08 | 0.622 | 3.299", "-0.37 | -1.17 | 0.181 | 2.365", "0.00 | 0.00 | 0.000 | 1.386", "0.25 | 0.78 | 0.067 | 0.856", "0.50 | 1.56 | 0.243 | 0.422", "0.75 | 2.34 | (0.482) | 0.116", "1.00 | 3.13 | (0.610) | 0.000", "1.28 | 4.00 | (0.775) | 0.170", "1.52 | 4.76 | (1.201) | 0.609", "1.79 | 5.58 | – | 1.392", "2.08 | 6.49 | – | 2.560"]}, "host_crystal": {"primitive_cell_Å": ["5.0785 5.0785 5.0785", "5.0785 -5.0785 -5.0785", "-5.0785 5.0785 -5.0785"], "supercell_matrix": [[-1, 1, 0], [-1, -1, -2], [-1, -2, -1]], "nearest_image_Å": 14.4, "means_over_directions_in_r²SCAN": {"optical_permittivity": 4.31, "static_permittivity": 10.5, "mean_longitudinal_optical_phonon_meV": 70}, "masses_of_one_band_and_valley_in_HSE06": {"electron": {"density_of_states": 0.22, "harmonic_mean": 0.22}, "hole": {"density_of_states": 5.0, "harmonic_mean": 4.4}}}, "notes_on_the_results": {"notes_with_values_in_HSE06_unless_they_name_another_method": ["This H_i–O_i(+2) lies 0.33 eV above the lowest that was found at that charge, and so is metastable. The level between the two charges' lowest states is at 0.58 eV from the valence band's edge.", "In the search for starts this pair at +2 lay above its separated parts at every Fermi level, so there it isn't bound, and would last only while they can't move.", "In r²SCAN the level lies outside the gap, so one of the two charges would give up its carrier to a band.", "With no defect, this host traps two holes in HSE06 as an O–O bond, and this level is little deeper than that, if at all. "]}, "run_times": ["HSE06 relaxation and search for lower electronic states in our DFT code, 4 runs (162 atoms): 24 to 48 s each on one H100.", "HSE06 in our DFT code: both charges' relaxations, the points of both curves, and the searches for lower electronic states (162 atoms): 236 s on one H100.", "HSE06 relaxation of the perfect supercell, and band edges in the primitive cell, in our DFT code (160 atoms): 18 s on one H200.", "HSE06 electron–phonon couplings with the band edges in our DFT code (162 atoms): 183 s on one H100.", "DD-r²SCAN in our DFT code: both charges' relaxations, the points of both curves, and the searches for lower electronic states (162 atoms): 310 s on one H100.", "DD-r²SCAN relaxation of the perfect supercell, and band edges in the primitive cell, in our DFT code (160 atoms): 17 s on one H100.", "HISS in our DFT code: both charges' relaxations, the points of both curves, and the searches for lower electronic states (162 atoms): 325 s on one H100.", "HISS relaxation of the perfect supercell, and band edges in the primitive cell, in our DFT code (160 atoms): 38 s on one H200.", "r²SCAN in our DFT code: both charges' relaxations, the points of both curves, and the searches for lower electronic states (162 atoms): 1,074 s on 32 vCPUs (AMD EPYC 9755).", "r²SCAN relaxation of the perfect supercell, and band edges in the primitive cell, in our DFT code (160 atoms): 28 s on 32 vCPUs (AMD EPYC)."]}